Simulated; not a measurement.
{"formula": "FeF2", "space_group": "Pbca", "property": "orbital make-up of the electronic states", "method": {"name": "r²SCAN+U (U = 2.5 eV on Fe), with Löwdin's projections of the states", "program": "our DFT code", "known_error": "In our tests on eleven compounds of Cr to Ni, VASP's U, which acts on other orbitals than our DFT code's, gave the d states 1 to 9 points more of the valence edge, in one made the lowest empty state another band's, and moved the d states' centre up by up to 0.4 eV and the anion's p down by up to 0.6 in the five where those were compared, while another choice of orbitals often changes a share by 10 to 60% of itself."}, "notes": ["Our DFT code projects the states on free atoms' orbitals, made orthogonal by Löwdin's method, and our own script averages over energy, so counts and shares are approximate.", "A shell's centre is the mean energy of the middle 80% of its filled states, over all its element's atoms, and its marks are the means around their 10% and 90% points. Its count includes its share of the bonds, so a formally empty shell has one too.", "What a shell has below the lowest energy that is counted, as in the 2s bands of N, O and F, is left out, so its count can be short.", "Energies are from the valence-band top, and states are counted down to −12 eV. A shell may have gaps between its marks, so its centre is a mean and needn't be a level. Weight in a distant band can pull a mark far out, and the centre too.", "The U lowers the filled states of the shell that it acts on and raises the empty ones, so these figures depend on its size.", "The shares of the highest filled and the lowest empty state are means over any states that are degenerate with them. Those within 0.3 eV can differ, since a flatter band nearby can outweigh that state.", "The remaining notes are on the crystal's structure and ground state.", "In our tests on five chlorides and bromides, the gap in r²SCAN with a U was up to 1.5 eV too narrow. We have tested no fluoride, whose gap may be several eV too narrow.", "r²SCAN+U can choose the wrong magnetic order, or give one to a crystal that really has none.", "With a U, an order of the d orbitals can distort a crystal far more than it really does."], "caution": "Some of these results are doubtful; see the notes after them.", "structure": {"cell": {"a": 5.074, "b": 5.201, "c": 5.132}, "sites": [["Fe", "4a", 0, 0, 0], ["F", "8c", 0.1676, 0.1555, 0.3479]], "relaxed_in": "r²SCAN+U (U = 2.5 eV on Fe)", "starting_structure": "a calculated one from the Alexandria database"}, "values": {"filled_shells": {"Fe 3d": {"electrons_per_atom": 6.1, "centre_eV": -3.28, "lower_mark_eV": -6.6, "upper_mark_eV": -0.3}, "F 2p": {"electrons_per_atom": 5.7, "centre_eV": -5.32, "lower_mark_eV": -7.0, "upper_mark_eV": -3.2}}, "shares_within_0.3_eV_of_the_valence_band_top_percent": {"Fe 3d": 94, "F 2p": 5, "the rest": 1}, "shares_within_0.3_eV_of_the_conduction_band_bottom_percent": {"Fe 3d": 17, "F 2p": 2, "the rest": 80}, "shares_of_the_highest_filled_state_percent": {"Fe 3d": 90, "F 2p": 9, "the rest": 1}, "shares_of_the_lowest_empty_state_percent": {"Fe 3d": 9, "F 2p": 1, "the rest": 90}}, "ground_state": {"method": "r²SCAN+U", "program": "our DFT code", "energy_above_hull_meV_per_atom": 29, "magnetic_order": "antiferromagnetic"}, "notes_on_the_results": {"notes": ["The rest of the states lies in shells that aren't named, such as most elements' outer s, or in no orbital, as between the atoms. At the conduction-band bottom it is so large that the named shells are a poor description. Most metals' empty p shells aren't projected on, so their neighbours' counts and shares take in part of that weight.", "The remaining notes are on the crystal's structure and ground state.", "The crystal's relaxation began in space group Pa-3 with 12 atoms in the primitive cell, and didn't keep that symmetry.", "The crystal lies 29 meV per atom above another structure of this formula, a measured one (COD 9007536) in space group P4_2/mnm.", "The electrons with a U may settle in several states, and this is the lowest that a search found in this cell."]}, "run_times": {"this_property": ["Our DFT code, r²SCAN+U single point with density of states (12 atoms, 5×5×5 k-mesh, 11×11×11 k-mesh for the density of states, spin-polarised): 69 s on 16 vCPUs (Intel Xeon)."]}}